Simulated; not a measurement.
{"formula": "ScPt2Au", "space_group": "P4/mmm", "property": "Mössbauer parameters", "of": {"nucleus": "197Au"}, "method": {"name": "r²SCAN", "program": "dft", "known_error": "Those of linear gold(I) were 11 to 38% too small, and those of square-planar gold(III) up to 1.9 mm/s off, most of all where the measured one is near zero."}, "notes": ["Spin–orbit coupling is left out, which can move the gradients at and beside Pt and Au. In our tests it moved some heavy elements' by next to nothing, and Bi's in Bi₂Se₃ by over half."], "structure": {"cell": {"a": 4.083, "c": 3.912}, "sites": [["Sc", "1a", 0, 0, 0], ["Pt", "2e", 0, 0.5, 0.5], ["Au", "1c", 0.5, 0.5, 0]], "relaxed_in": "r²SCAN", "starting_structure": "a calculated one from the Alexandria database"}, "values": {"sites": {"Au": {"isomer_shift_mm_per_s": null, "quadrupole_splitting_mm_per_s": -0.96, "Vzz_1e21_V_per_m2": -9.08, "asymmetry": 0, "Vzz_axis": "along c"}}}, "ground_state": {"method": "r²SCAN", "program": "dft", "energy_above_hull_meV_per_atom": 6, "magnetic_order": "none"}, "notes_on_the_results": {"notes": ["The parameters are for atoms at rest. Velocities are for the γ ray of 77.3 keV. The splitting has the sign of eQVzz, for the ground level's tabulated quadrupole moment Q of +547 mb (Stone, IAEA, INDC(NDS)-0833, 2021).", "At Au the isomer shift comes out as +1.98 mm/s.", "By Löwdin's projections in the DFT code, Au's d orbitals hold 9.59 electrons, and dxy + dx²−y² − (dxz + dyz)/2 − dz² is −0.01, with z along the axis of Vzz. These counts move charge from anions to cations, so they compare only between sites with like neighbours, and to about 0.03 electron. A positive imbalance makes Vzz more positive, but uneven p orbitals, which aren't counted, often outweigh it.", "The isomer shift is against a source in Pt, from the density at the nucleus by a straight line that is fitted to the measured shifts of 12 sites. It misses those by nearly a fifth of their range, so the shift isn't given as a value."]}, "run_times": {"this_property": ["r²SCAN single point with electric field gradients (4 atoms, 15,200 k-points): 44 s on 4 vCPUs (Intel Xeon).", "r²SCAN single point with electric field gradients on a coarser k-mesh as a check (4 atoms, 5,880 k-points): 52 s on 4 vCPUs (Intel Xeon).", "r²SCAN single point (4 atoms, 3,168 k-points): 20 s on 4 vCPUs (AMD EPYC).", "Together these used 7.7 vCPU-minutes."]}}